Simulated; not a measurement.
{"formula": "CaCuSb", "space_group": "P6_3/mmc", "property": "point defect", "of": {"defect": "Ca on Cu's site"}, "method": {"name": "HSE06 supercell at one k-point, with the atoms held where r²SCAN left them after a search in PBEsol, and corrected for its size", "program": "VASP 6.6.1, with our DFT code for the band gap and the permittivities, and pydefect 0.10.1 for the correction", "known_error": "This sort of defect wasn't checked systematically, but donors' levels deeper than 0.1 eV were 0.3 eV from measured ones on average, and anion vacancies' 0.5 eV; those tests had no host whose gap r²SCAN closes."}, "notes": ["Charges from +1 to −1 were calculated, in a supercell of 48 atoms whose images lie 11.3 Å apart. There, at one mean-value k-point, away from Γ, VASP relaxed eight defect structures with PBEsol, and then, with r²SCAN, the best at each charge that the defect held. A relaxation stops, often at its first step in the second functional, once it is predicted to gain under 4 meV more in the first or 8 meV in the second, and that gain is counted. One that runs out of steps may have up to 50 meV left. The size correction (after Kumagai and Oba) uses a static permittivity of 18 to 24 by axis, from our DFT code's perturbation theory with r²SCAN. That functional gives this crystal next to no gap, so the permittivity is a rough one, from a coarse k-mesh that avoids the points of high symmetry, and with the response to a field in HSE06.", "A shallow level's depth isn't the hybrid's own, since the model takes its mass and permittivity from the study in r²SCAN."], "caution": "Some of these results are doubtful; see the notes after them.", "values": {"host_band_gap_eV": 0.29, "stable_charges": [1, 0], "transition_levels": [{"charges": "+1/0", "above_valence_band_eV": 0.28, "below_conduction_band_eV": 0.01, "kind": "shallow donor"}]}, "structure": {"cell": {"a": 4.432, "c": 8.241}, "sites": [["Ca", "2a", 0, 0, 0], ["Cu", "2c", "1/3", "2/3", 0.25], ["Sb", "2d", "1/3", "2/3", 0.75]], "relaxed_in": "r²SCAN", "starting_structure": "a measured one from the Crystallography Open Database"}, "ground_state": {"method": "r²SCAN", "program": "our DFT code", "energy_above_hull_meV_per_atom": 0, "magnetic_order": "none"}, "notes_on_the_results": {"notes": ["VASP then ran HSE06 on two of the defect's structures and on the perfect cell, with the atoms held. Those are the states that were stable in r²SCAN or might become so, and the hybrid hasn't tested any other charge. The valence-band top is the perfect cell's highest level, moved by r²SCAN's step from its k-point to the true top, and the gap of 0.3 eV is HSE06's by our DFT code. Spin–orbit coupling is left out, and may narrow that gap by up to a few tenths of an eV.", "As the Fermi level rises through the gap, the defect's charge goes from +1 to 0. (+1/0) is shallow: no deeper state of its electron was found, and a hydrogen-like model with a calculated band mass of 0.32 free-electron masses binds it by roughly 0.012 eV. No negative state was found to be stable in the gap.", "Counting from the valence-band top, the study from r²SCAN's energies, in the same gap, has (+1/0) shallow, about 0.012 eV from the conduction-band bottom by a hydrogen-like model.", "At a charge of +1, it has 4 Sb at 2.87 to 3.09 Å and 3 Ca at 3.17 to 3.20 Å, where Cu had 3 Sb at 2.56 Å and 3 Ca at 3.29 Å, and lies 0.9 Å off the site.", "In HSE06 some of the charge is in a band at a charge of 0, so that state is left out.", "At a charge of −1 the extra electrons spread widely from each of the search's usual starting structures that settled in PBEsol, whose conduction band lies too low. So four distorted starting structures were relaxed again at a k-point where that band lies 0.10 eV higher. None gave a settled structure with those electrons localised in the gap. A DX centre isn't ruled out.", "These further numbers aren't settled. A state at a charge of 0 isn't counted, since some of the charge is in a band. If it is counted, then by HSE06's own states, at +1 and 0, (+1/0) lies 0.04 eV inside the conduction band. The energy of so spread an electron depends on the cell. At its one k-point, the perfect crystal's lowest empty level lies 0.33 eV above the conduction-band bottom, and the electron gains up to 0.12 eV by exchange with itself.", "With so narrow a gap in r²SCAN the bands are far from parabolic, so the band mass is rough, and so is a shallow level's depth. Only the nearest neighbours are listed, so longer bonds may be left out.", "In r²SCAN the crystal's bands meet or nearly do, so its step to the valence-band top is rough.", "The remaining notes are on the crystal's structure and ground state.", "The ground state's bands, in r²SCAN, touch or overlap only slightly, and that functional can close a real gap.", "Spin–orbit coupling takes the ground state's density of states at the Fermi level from 0.02 to 0.06 per eV per atom."]}, "run_times": {"this_property": ["Our DFT code, r²SCAN single point (6 atoms, 75 k-points): 5 s on 4 vCPUs (AMD EPYC).", "Our DFT code, HSE06 single point with band energies (6 atoms, 144 k-points, bands at 1 k-point): 30 s on 16 vCPUs (AMD EPYC).", "Our DFT code, r²SCAN single point with band energies (6 atoms, 196 k-points, bands at 4 k-points): 7 s on 4 vCPUs (AMD EPYC).", "Our DFT code, r²SCAN DFPT permittivity and Born charges with their ground state, stopped by an error (6 atoms, 75 k-points): 64 s on 16 vCPUs (AMD EPYC).", "Our DFT code, HSE06 DFPT permittivity and Born charges with their ground state (6 atoms, 75 k-points): 12 min on 16 vCPUs (AMD EPYC).", "Our DFT code, r²SCAN DFPT Γ-point phonons with their ground state (6 atoms, 75 k-points): 8.6 min on 4 vCPUs (AMD EPYC).", "pydefect, finite-size charge corrections, 8 runs: 2 to 3 s each on 4 vCPUs, summing to 17 s.", "Its runs, timed or not, include those on the perfect crystal, and the semilocal search for the defect's structures."]}}